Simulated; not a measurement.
{"formula": "Mg2Sb", "space_group": "C2/m", "property": "Bader charges", "method": {"name": "r²SCAN, with Bader's analysis of the density", "program": "our DFT code", "known_error": "In our tests on over 100 crystals, our DFT code's and VASP's mean charges of an element differed by 0.01 e in the median, and by about 0.3 e at most, in perchlorates, where our DFT code's match a calculation with all the electrons."}, "notes": ["Sites are numbered by element in the order of the structure's list, and are given only where an element's atoms differ by 0.05 e or more.", "A Bader charge is not an oxidation state: in a salt it's usually smaller, and in an alloy it also counts how the atoms share the space.", "Our own script averages the atoms' charges, and gives any maximum of the density on a bond between two like atoms of a non-metal or metalloid to those atoms.", "Electrons between the atoms, as in an electride, count as an atom's unless the density has a maximum there.", "The values leave out spin–orbit coupling."], "caution": "The crystal's structure or ground state is in some doubt; see the notes after the results.", "structure": {"cell": {"a": 6.273, "b": 6.281, "c": 7.313, "beta": 95.92}, "sites": [["Mg", "4g", 0, 0.2431, 0], ["Mg", "4i", 0.2739, 0, 0.333], ["Sb", "4i", 0.2424, 0, 0.7295]], "relaxed_in": "r²SCAN", "starting_structure": "a calculated one from the Alexandria database"}, "values": {"mean_charges_e": {"Mg": 1.4, "Sb": -2.81}, "charges_of_unlike_sites_e": {"Mg1": 1.5, "Mg2": 1.3}, "mean_basin_volumes_Å3": {"Mg": 8.7, "Sb": 54.2}}, "ground_state": {"method": "r²SCAN", "program": "our DFT code", "energy_above_hull_meV_per_atom": 140, "magnetic_order": "none"}, "notes_on_the_results": {"notes": ["The remaining notes are on the crystal's structure and ground state.", "Another structure of this formula, one built by analogy in space group I4/mmm, lies 64 meV per atom below the crystal."]}, "run_times": {"this_property": ["Our DFT code, r²SCAN single point with Bader charges (6 atoms, 605 k-points): 39 s on 4 vCPUs (Intel Xeon)."]}}